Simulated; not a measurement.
{"formula": "MgCl2·6H2O", "space_group": "C2/m", "property": "band gap", "method": {"name": "HSE06, without phonons or spin–orbit coupling, but for the values that name the coupling", "program": "dft", "known_error": "In our tests on crystals of molecules or rare-gas atoms, HSE06's gap was 2 to 4.6 eV narrower than our G₀W₀'s and 3.8 narrower than one measured band gap, though 0.3 above one edge of absorption."}, "notes": ["Coordinates of k are in the reciprocal axes of the conventional cell."], "values": {"band_gap_eV": 6.47, "gap_type": "indirect, but nearly direct", "valence_top_at": "zone-boundary point k = (0, 0, 0.5)", "conduction_bottom_at": "Γ", "least_direct_gap_eV": 6.48, "least_direct_gap_at": "Γ", "band_gap_with_spin_orbit_eV": 6.47}, "structure": {"cell": {"a": 9.791, "b": 6.789, "c": 6.079, "beta": 93.02}, "sites": [["Mg", "2a", 0, 0, 0], ["O", "4i", 0.201, 0, 0.1098], ["O", "8j", 0.0455, 0.2178, 0.78], ["H", "4i", 0.2395, 0, 0.2609], ["H", "4i", 0.2761, 0, 0.0128], ["H", "8j", 0.0232, 0.307, 0.2862], ["H", "8j", 0.1192, 0.2053, 0.6804], ["Cl", "4i", 0.3121, 0, 0.6065]], "relaxed_in": "r²SCAN+rVV10", "starting_structure": "a measured one from the Crystallography Open Database"}, "ground_state": {"method": "r²SCAN+rVV10", "program": "dft", "energy_above_hull_meV_per_atom": 1, "band_gap_eV": 5.54, "magnetic_order": "none"}, "notes_on_the_results": {"notes": ["Spin–orbit coupling doesn't change the gap in r²SCAN on this structure, and so is taken not to change HSE06's."]}, "run_times": {"this_property": ["HSE06 single point with band energies (21 atoms, 30 k-points, bands at 4 k-points): 11 s on 16 vCPUs (AMD EPYC).", "r²SCAN single point (21 atoms, 48 k-points): 9 s on 4 vCPUs (AMD EPYC).", "r²SCAN single point (21 atoms, 192 k-points): 6 s on 16 vCPUs (AMD EPYC).", "r²SCAN single point with band energies (21 atoms, 48 k-points, bands at 99 k-points): 5 s on 16 vCPUs (AMD EPYC).", "r²SCAN single point with band energies (21 atoms, 48 k-points, bands at 20 k-points): 9 s on 4 vCPUs (AMD EPYC).", "r²SCAN+SOC single point with band energies (21 atoms, 48 k-points, with a search for the band edges over many further k-points): 10 s on 16 vCPUs (AMD EPYC).", "Together these used 9.7 vCPU-minutes.", "Of these, the runs added for a study of the band edges with spin–orbit coupling (methods run: r²SCAN, r²SCAN+SOC) used 6.8 vCPU-minutes.", "A calculation may also rest on runs that weren't added for it."]}}